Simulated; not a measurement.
{"formula": "Ba2SrGa2Al3", "space_group": "P6_3/mmc", "property": "electric field gradients and quadrupole couplings", "method": {"name": "r²SCAN", "program": "dft", "known_error": "In our tests on 74 crystals, 83 quadrupole couplings of various elements lay typically 10% from the measured ones, and within 25% four times in five, though small ones can be far off."}, "notes": ["The gradients are for atoms at rest. Vzz is the tensor's principal value of largest size. A coupling is the size of eQVzz/h, for the isotope's tabulated quadrupole moment Q (Stone, IAEA, INDC(NDS)-0833, 2021)."], "caution": "Some of these results are doubtful; see the notes after them.", "structure": {"cell": {"a": 5.844, "c": 14.948}, "sites": [["Ba", "4f", "1/3", "2/3", 0.1207], ["Sr", "2a", 0, 0, 0], ["Ga", "4f", "1/3", "2/3", 0.6101], ["Al", "6h", 0.8363, 0.6726, 0.25]], "relaxed_in": "r²SCAN", "starting_structure": "a calculated one, made by putting other elements into a structure from the Materials Project or the Crystallography Open Database and relaxing it with the learned potential PET-OMat"}, "values": {"sites": {"Ba": {"Vzz_1e21_V_per_m2": 0.1, "asymmetry": 0.0, "isotope": "137Ba", "quadrupole_coupling_size_MHz": 0.581, "highest_NQR_line_MHz": 0.29}, "Sr": {"Vzz_1e21_V_per_m2": -0.34, "asymmetry": 0.0, "isotope": "87Sr", "quadrupole_coupling_size_MHz": 2.51, "highest_NQR_line_MHz": 0.419}, "Ga": {"Vzz_1e21_V_per_m2": -3.79, "asymmetry": 0.0, "isotope": "69Ga", "quadrupole_coupling_size_MHz": 15.7, "highest_NQR_line_MHz": 7.84}, "Al": {"Vzz_1e21_V_per_m2": 0.82, "asymmetry": 0.16, "Vzz_axis": "at right angles to c", "isotope": "27Al", "quadrupole_coupling_size_MHz": 2.91, "highest_NQR_line_MHz": 0.868}}}, "ground_state": {"method": "r²SCAN", "program": "dft", "energy_above_hull_meV_per_atom": 45, "magnetic_order": "none"}, "notes_on_the_results": {"notes": ["By Löwdin's projections, Al's p orbital along the axis of Vzz holds 0.64 electrons, and the two across it 0.72 each on average. These counts move charge from anions to cations, so they compare only between sites with like neighbours, and to about 0.03 electron. In our tests an imbalance of under 0.2 electron followed the gradient poorly.", "At Ba, Sr and Ga, a coarser mesh of k-points may change the gradient by up to a quarter, or by 0.04 × 10²¹ V/m² where it is small.", "The remaining notes are on the crystal's structure and ground state.", "Another structure of this formula, one from our own calculations in space group P6_3mc, lies 41 meV per atom below the crystal."]}, "run_times": {"this_property": ["r²SCAN single point with electric field gradients, 2 runs (16 atoms): 11 s (324 k-points) and 12 s (605 k-points) on 16 vCPUs (AMD EPYC).", "r²SCAN single point (16 atoms, 324 k-points): 13 s on 16 vCPUs (AMD EPYC).", "Together these used 9.6 vCPU-minutes."]}}